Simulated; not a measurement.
{"formula": "Ba3BiRuIrO9", "space_group": "Cc", "property": "relaxed structure and formation energy", "method": {"name": "r²SCAN", "program": "dft", "known_error": "On oxides and halides in our tests, it missed measured formation enthalpies by 0.07 eV per atom and volumes by 1% on average. Its competing phases and elements may have used any of our builds. Put on one zero, their energies agreed within 0.13 meV per atom in nine of ten, but about one magnetic run in fifty ended in another state."}, "notes": ["A learned potential took the relaxation's first steps, and DFT finished it. No distortion of lower symmetry was looked for, except any that an order of spins or orbitals brings, so the crystal may be unstable against one.", "The values with spin–orbit coupling rest on a further run, with no atom moved and the spins started along c. All the others leave it out. In our tests on four compounds of Pb, formation energies lay 0.12 eV per atom below measured enthalpies on average without the coupling, and 0.03 below with it.", "The hull is built from a list of measured and predicted phases of these elements, in the same method. Most of those were relaxed by a learned potential and then loosely by DFT, which in a few left the potential's cell as it was.", "In our tests the cohesive energies of 22 transition metals missed by 0.4 eV per atom on average, and a compound carries its elements' errors in proportion.", "Without spin–orbit coupling, which lowers free atoms of Tl, Pb, Bi and Po, the cohesive energy is too high.", "A label such as Ba1 counts that element's sites, in the structure's order.", "Our list of phases has no other structure of this formula, so none was compared.", "The relaxed crystal is itself among the listed phases, one from the Materials Project.", "Its gap is called direct or indirect in the zone of the magnetic cell, which is twice as large as the crystal's primitive cell and folds its bands.", "The magnetic orders were compared without spin–orbit coupling, which is strong on Ru, and can change which is lowest.", "r²SCAN can choose the wrong magnetic order, or give one to a crystal that really has none."], "caution": "Some of these results are doubtful; see the notes after them.", "values": {"formation_energy_eV_per_atom": -1.962, "energy_above_hull_meV_per_atom": 11, "cohesive_energy_eV_per_atom": 5.12, "band_gap_eV": 0.39, "gap_is_direct": true, "least_direct_gap_eV": 0.39, "density_g_per_cm3": 7.78, "volume_Å3_per_atom": 15.06, "magnetic_order": "antiferromagnetic", "kind_of_order_is_decided_in_this_method": true, "net_moment_μB_per_formula_unit": 0.0, "formation_energy_with_spin_orbit_eV_per_atom": -1.938, "band_gap_with_spin_orbit_eV": 0.36, "dimensions_of_bonding": 3, "is_polar": true, "nearest_neighbours_Å": {"Ru–O": 1.92, "Ir–O": 1.99, "Bi–O": 2.22, "Ba–O": 2.73}, "neighbours": {"Ba1 and Ba2": "12 O at 2.73 to 3.43 Å", "Ba3": "12 O at 2.74 to 3.43 Å [BaO₁₂ cuboctahedron]", "Bi": "6 O at 2.22 to 2.36 Å [BiO₆ octahedron, angles 86 to 92°]", "Ru": "6 O at 1.92 to 2.03 Å and 1 Ir at 2.50 Å [RuO₆ octahedron, angles 85 to 93°]", "Ir": "6 O at 1.99 to 2.05 Å and 1 Ru at 2.50 Å [IrO₆ octahedron, angles 85 to 95°]", "O1, O6 and O7": "1 Ru at 1.92 to 1.93 Å, 1 Bi at 2.33 to 2.36 Å (Ru–O–Bi 165 to 168°) and 4 Ba at 2.73 to 3.43 Å", "O2, O3 and O8": "1 Ir at 1.99 to 2.00 Å, 1 Bi at 2.22 to 2.25 Å (Ir–O–Bi 162 to 171°) and 4 Ba at 2.76 to 3.43 Å", "O4, O5 and O9": "1 Ir at 2.03 to 2.05 Å, 1 Ru at 2.01 to 2.03 Å (Ir–O–Ru 75 to 76°) and 4 Ba at 2.74 to 3.12 Å"}, "shortest_distances_of_other_pairs_Å": {"Ba–Ir": 3.54, "Ba–Ru": 3.58, "Ba–Bi": 3.66, "Ba–Ba": 3.98}, "lowest_mixture_of_other_formulas": [{"formula": "Ba2BiRuO6", "space_group": "R-3", "share_of_atoms": 0.667, "formation_energy_eV_per_atom": -2.046, "structure_is_from": "our own calculations"}, {"formula": "BaIrO3", "space_group": "Pnma", "share_of_atoms": 0.333, "formation_energy_eV_per_atom": -1.826, "structure_is_from": "our own calculations"}], "energy_above_that_mixture_meV_per_atom": 11}, "structure": {"cell": {"a": 5.957, "b": 10.276, "c": 14.764, "beta": 91.84}, "sites": [["Ba", "4a", 0, 0.0054, 0], ["Ba", "4a", 0.0025, 0.3323, 0.3447], ["Ba", "4a", 0.4892, 0.1651, 0.1525], ["Bi", "4a", 0.4943, 0.4992, 0.2481], ["Ru", "4a", 0.0117, 0.3349, 0.9165], ["Ir", "4a", 0.4823, 0.1657, 0.5851], ["O", "4a", 0.0329, 0.1764, 0.8482], ["O", "4a", 0.1915, 0.4062, 0.1798], ["O", "4a", 0.2254, 0.0921, 0.6513], ["O", "4a", 0.2325, 0.2607, 0.0105], ["O", "4a", 0.2635, 0.2401, 0.4894], ["O", "4a", 0.2613, 0.4087, 0.8544], ["O", "4a", 0.3032, 0.0908, 0.3295], ["O", "4a", 0.4608, 0.3273, 0.6594], ["O", "4a", 0.4993, 0.0081, 0.4999]], "relaxed_in": "r²SCAN", "before_relaxation": {"source": "a calculated one from the Materials Project", "space_group": "Cc", "cell": {"a": 6.031, "b": 10.399, "c": 14.952, "beta": 92.57}, "sites": [["Ba", "4a", 0, 0.0068, 0], ["Ba", "4a", 0.0063, 0.3337, 0.3433], ["Ba", "4a", 0.4896, 0.1649, 0.1549], ["Bi", "4a", 0.4975, 0.4995, 0.2488], ["Ru", "4a", 0.0186, 0.3337, 0.9148], ["Ir", "4a", 0.4801, 0.166, 0.5843], ["O", "4a", 0.0435, 0.1726, 0.8464], ["O", "4a", 0.1835, 0.4078, 0.1811], ["O", "4a", 0.2186, 0.0947, 0.6475], ["O", "4a", 0.2303, 0.2602, 0.0135], ["O", "4a", 0.2705, 0.2409, 0.4857], ["O", "4a", 0.2777, 0.4044, 0.855], ["O", "4a", 0.3158, 0.0911, 0.3229], ["O", "4a", 0.4552, 0.3269, 0.6575], ["O", "4a", 0.4999, 0.0108, 0.4993]]}}, "notes_on_the_results": {"notes": ["Through its 12 O, Ba1 shares faces with 6 Ba, 2 Bi, 3 Ru and 3 Ir, and corners with 12 Ba. Through its 12 O, Ba2 shares faces with 7 Ba, 3 Bi, 3 Ru and 1 Ir, and corners with 9 Ba and 3 Ir. Through its 12 O, Ba3 shares faces with 7 Ba, 3 Bi, 1 Ru and 3 Ir, and corners with 9 Ba and 3 Ru. Through its 6 O, Bi shares faces with 8 Ba, and corners with 3 Ru and 3 Ir. Through its 6 O, Ru shares faces with 7 Ba and 1 Ir, and corners with 3 Ba and 3 Bi. Through its 6 O, Ir shares faces with 7 Ba and 1 Ru, and corners with 3 Ba and 3 Bi.", "The formation energy is relative to bcc Ba, rhombohedral Bi, hcp Ru, fcc Ir and O₂ molecules.", "The BaIrO₃ in the mixture lies 11 meV per atom below a measured form, which is in space group C2/m (COD 4124001).", "Spin–orbit coupling changes the gap by at most a third, and on average narrows the direct gaps by under a third of the least one, so the bands are taken not to be inverted by it. Its band edges weren't searched for again with spin–orbit coupling, so its gap with that may be too wide.", "Without a U, the gap in r²SCAN of a compound with moments on an open d shell can be several times too narrow."]}, "run_times": {"relaxation_and_ground_state": ["The learned potential PET-MAD, first guess at the structure, which DFT may not use (30 atoms): 15 s on 4 vCPUs (AMD EPYC).", "r²SCAN single point, 20 runs: from 15 s (30 atoms, 42 k-points, light settings) to 3.7 min (120 atoms, 24 k-points, spin-polarised) on 16 vCPUs (AMD EPYC), summing to 22 min.", "r²SCAN relaxation (30 atoms, 42 k-points, spin-polarised, 7 steps): 80 s on 16 vCPUs (AMD EPYC).", "r²SCAN single point with band energies, 3 runs (60 atoms, spin-polarised): from 75 s (20 k-points, bands at 9 k-points) to 6.6 min (48 k-points, bands at 54 k-points) on 16 vCPUs (AMD EPYC), summing to 14 min.", "r²SCAN+SOC single point with band energies (60 atoms, 20 k-points, bands at 9 k-points): 36 min on 16 vCPUs (AMD EPYC).", "Together these used 20 vCPU-hours."]}}